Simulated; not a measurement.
{"formula": "CaIr2O6", "space_group": "P-31m", "property": "shifts of the vibrations at Γ with pressure", "method": {"name": "harmonic modes at Γ, from force constants by displacements in r²SCAN, in cells with 2% less and more volume, with the shape and atoms relaxed, in the same magnetic order", "program": "The DFT code, with our own scripts for the modes and their slopes", "known_error": "We haven't tested a magnet's slopes against measurement, but in 14 insulators without moments, half of 62 measured slopes, all under 10 cm⁻¹ per GPa, were met within 0.4."}, "notes": ["A Grüneisen parameter is −d ln ν/d ln V, and a slope is that times the frequency over the bulk modulus, both at zero pressure and 0 K.", "In our tests, two codes' Grüneisen parameters differed by up to 0.15 for lines above 170 cm⁻¹, and mostly by up to 0.4 for those from 90 to 150, and none under 90 was compared. For a line near 90 cm⁻¹ that pressure softens fast, they were −5.9 and −4.4.", "Polar modes are taken at their transverse frequencies.", "The magnetic order lowers the symmetry, and so splits some lines. Their means are given.", "The values leave out spin–orbit coupling.", "The remaining notes are on the crystal's structure and ground state.", "The ground state's two gaps alone don't show whether spin–orbit coupling has inverted the bands.", "With spin–orbit coupling a gap in r²SCAN is usually too narrow, unless the bands are inverted, so it needn't be nearer the real one than the gap without.", "The magnetic orders were compared without spin–orbit coupling, which is strong on Ir, and can change which is lowest.", "r²SCAN can choose the wrong magnetic order, or give one to a crystal that really has none."], "caution": "The crystal's structure or ground state is in some doubt; see the notes after the results.", "values": {"highest_mode_slope_cm-1_per_GPa": 4.8, "highest_mode_gruneisen_parameter": 0.7, "least_gruneisen_parameter_of_modes_from_50_cm-1": -0.96, "modes": [{"frequency_cm-1": 160, "symmetry": "A2g", "allowed_in": "neither Raman nor infrared", "gruneisen_parameter": -0.1, "slope_cm-1_per_GPa": -0.2, "kinetic_energy_and_motion": "Ir 95%"}, {"frequency_cm-1": 178, "symmetry": "A2u", "allowed_in": "infrared", "gruneisen_parameter": -0.96, "slope_cm-1_per_GPa": -1.8, "kinetic_energy_and_motion": "Ca 55%, O 45%"}, {"frequency_cm-1": 193, "symmetry": "Eu", "allowed_in": "infrared", "gruneisen_parameter": 3.16, "slope_cm-1_per_GPa": 6.3, "kinetic_energy_and_motion": "Ca 92%"}, {"frequency_cm-1": 243, "symmetry": "Eg", "allowed_in": "Raman", "gruneisen_parameter": 0.06, "slope_cm-1_per_GPa": 0.1, "kinetic_energy_and_motion": "Ir 77%, O 23%"}, {"frequency_cm-1": 264, "symmetry": "A2u", "allowed_in": "infrared", "gruneisen_parameter": 2.16, "slope_cm-1_per_GPa": 5.9, "kinetic_energy_and_motion": "O 52%, Ca 38%"}, {"frequency_cm-1": 289, "symmetry": "Eg", "allowed_in": "Raman", "gruneisen_parameter": 0.54, "slope_cm-1_per_GPa": 1.6, "kinetic_energy_and_motion": "O 82%, Ir 18%"}, {"frequency_cm-1": 321, "symmetry": "Eu", "allowed_in": "infrared", "gruneisen_parameter": -0.21, "slope_cm-1_per_GPa": -0.7, "kinetic_energy_and_motion": "O 94%"}, {"frequency_cm-1": 363, "symmetry": "A1g", "allowed_in": "Raman", "gruneisen_parameter": 0.26, "slope_cm-1_per_GPa": 1.0, "kinetic_energy_and_motion": "O 100%"}, {"frequency_cm-1": 492, "symmetry": "Eg", "allowed_in": "Raman", "gruneisen_parameter": 0.62, "slope_cm-1_per_GPa": 3.1, "kinetic_energy_and_motion": "O 100%; stretches Ir–O"}, {"frequency_cm-1": 519, "symmetry": "A2g", "allowed_in": "neither Raman nor infrared", "gruneisen_parameter": 0.63, "slope_cm-1_per_GPa": 3.4, "kinetic_energy_and_motion": "O 95%; stretches Ir–O"}, {"frequency_cm-1": 537, "symmetry": "Eu", "allowed_in": "infrared", "gruneisen_parameter": 0.84, "slope_cm-1_per_GPa": 4.7, "kinetic_energy_and_motion": "O 88%; stretches Ir–O"}, {"frequency_cm-1": 539, "symmetry": "A2u", "allowed_in": "infrared", "gruneisen_parameter": 0.53, "slope_cm-1_per_GPa": 2.9, "kinetic_energy_and_motion": "O 84%, Ir 16%; stretches Ir–O"}, {"frequency_cm-1": 583, "symmetry": "A1u", "allowed_in": "neither Raman nor infrared", "gruneisen_parameter": 0.47, "slope_cm-1_per_GPa": 2.8, "kinetic_energy_and_motion": "O 100%; stretches Ir–O"}, {"frequency_cm-1": 584, "symmetry": "Eu", "allowed_in": "infrared", "gruneisen_parameter": 0.72, "slope_cm-1_per_GPa": 4.3, "kinetic_energy_and_motion": "O 98%; stretches Ir–O"}, {"frequency_cm-1": 591, "symmetry": "Eg", "allowed_in": "Raman", "gruneisen_parameter": 0.84, "slope_cm-1_per_GPa": 5.1, "kinetic_energy_and_motion": "O 95%; stretches Ir–O"}, {"frequency_cm-1": 672, "symmetry": "A1g", "allowed_in": "Raman", "gruneisen_parameter": 0.7, "slope_cm-1_per_GPa": 4.8, "kinetic_energy_and_motion": "O 100%; stretches Ir–O"}], "bulk_modulus_GPa": 97, "percent_change_of_axes_for_1_percent_of_volume": {"a": 0.11, "c": 0.79}}, "structure": {"cell": {"a": 5.214, "c": 4.92}, "sites": [["Ca", "1a", 0, 0, 0], ["Ir", "2d", "1/3", "2/3", 0.5], ["O", "6k", 0.3651, 0, 0.2882]], "relaxed_in": "r²SCAN", "starting_structure": "a calculated one, made by putting other elements into a structure from the Materials Project or the Crystallography Open Database and relaxing it with the learned potential PET-OMat"}, "ground_state": {"method": "r²SCAN", "program": "dft", "energy_above_hull_meV_per_atom": 15, "magnetic_order": "antiferromagnetic", "kind_of_order_is_decided_in_this_method": false}, "notes_on_the_results": {"notes": ["A separate calculation of its harmonic spectrum, by frozen waves, found no imaginary mode at its own wavevectors.", "The remaining notes are on the crystal's structure and ground state.", "Another structure of this formula, one built by analogy with a form of CaTa₂O₆, in space group Pnma, lies 11 meV per atom below the crystal.", "The magnetic order is undecided, since the states that were compared may fill their orbitals differently.", "In its magnetic order, a distortion strains the crystal by up to 1.4% and shifts atoms by up to 0.02 Å, which is averaged out in the structure that is given.", "Without a U, the gap in r²SCAN of a compound with moments on an open d shell can be several times too narrow.", "By the formula's charges, its Ir has four 5d electrons, and in an octahedron spin–orbit coupling usually leaves such an ion with no moment (J = 0). So the real crystal may well have no moments on Ir, and no order of them. In our tests K₂OsBr₆ and Ba₂YIrO₆ kept their moments even with the coupling, though both are really non-magnetic (Warzanowski et al., doi:10.1103/PhysRevB.108.125120, 2023; and Hammerath et al., arXiv:1707.06027, 2017)."]}, "run_times": {"this_property": ["r²SCAN relaxation in a fixed cell, 7 runs (18 atoms, 160 k-points, spin-polarised): from 18 s (2 steps) to 35 s (6 steps) on 16 vCPUs (AMD EPYC), summing to 2.9 min.", "r²SCAN finite-difference Γ-point phonons with their ground state, 3 runs (18 atoms, 160 k-points, spin-polarised): 4.1 to 6.2 min each on 16 vCPUs, summing to 15 min.", "Together these used 4.8 vCPU-hours."]}}